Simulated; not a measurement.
{"formula": "TlCdScF6", "space_group": "Imma", "property": "electric field gradients and quadrupole couplings", "method": {"name": "r²SCAN", "program": "dft", "known_error": "In our tests on 74 crystals, 83 quadrupole couplings of various elements lay typically 10% from the measured ones, and within 25% four times in five, though small ones can be far off."}, "notes": ["The gradients are for atoms at rest. Vzz is the tensor's principal value of largest size. A coupling is the size of eQVzz/h, for the isotope's tabulated quadrupole moment Q (Stone, IAEA, INDC(NDS)-0833, 2021). A site's number counts its element's sites in the structure's order.", "Spin–orbit coupling is left out, which can move the gradients at and beside Tl. In our tests it moved some heavy elements' by next to nothing, and Bi's in Bi₂Se₃ by over half.", "We haven't compared a gradient at Tl with measurement, so the known error doesn't cover it.", "The remaining notes are on the crystal's structure and ground state.", "The gap of a halide in r²SCAN is typically 25 to 35% too narrow, by our tests.", "With spin–orbit coupling a gap in r²SCAN is usually too narrow, so it needn't be nearer the real one than the gap without."], "caution": "Some of these results are doubtful; see the notes after them.", "values": {"sites": {"Tl": {"Vzz_1e21_V_per_m2": -17.0, "asymmetry": 0.08}, "Cd": {"Vzz_1e21_V_per_m2": 6.31, "asymmetry": 0.81}, "Sc": {"Vzz_1e21_V_per_m2": 1.65, "asymmetry": 0.85, "Vzz_axis": "towards a neighbouring F", "isotope": "45Sc", "quadrupole_coupling_size_MHz": 8.75, "highest_NQR_line_MHz": 1.73}, "F1": {"Vzz_1e21_V_per_m2": -6.09, "asymmetry": 0.03}, "F2": {"Vzz_1e21_V_per_m2": 4.39, "asymmetry": 0.11}, "F3": {"Vzz_1e21_V_per_m2": 4.48, "asymmetry": 0.57}}}, "structure": {"cell": {"a": 7.609, "b": 7.831, "c": 11.23}, "sites": [["Tl", "4e", 0, 0.25, 0.5697], ["Cd", "4c", 0.25, 0.25, 0.25], ["Sc", "4a", 0, 0, 0], ["F", "4e", 0, 0.25, 0.348], ["F", "4e", 0, 0.25, 0.9541], ["F", "16j", 0.1907, 0.0441, 0.1191]], "relaxed_in": "r²SCAN", "starting_structure": "a calculated one from the Alexandria database"}, "ground_state": {"method": "r²SCAN", "program": "dft", "energy_above_hull_meV_per_atom": 56, "magnetic_order": "none"}, "notes_on_the_results": {"notes": ["Where the asymmetry is near 1, Vzz's sign and axis say little."]}, "run_times": {"this_property": ["r²SCAN single point with electric field gradients (18 atoms, 5×5×5 k-mesh): 28 s on 4 vCPUs (Intel Xeon)."]}}